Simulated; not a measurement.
{"formula": "C5H12AlN", "space_group": "P2_1/c", "property": "refractive index and optical absorption", "method": {"name": "r²SCAN+rVV10 by independent particles, moved to HSE06's gap, without excitons, local fields, phonons or spin–orbit coupling", "program": "dft", "known_error": "In our tests on three crystals of molecules or rare-gas atoms the refractive index was 6 to 9% too high, partly because their relaxed cells are denser than the measured ones."}, "notes": ["The onsets rest on HSE06's gap, which is too narrow in such crystals, and leave out excitons, which lower a real edge and so take back much of that error, or reverse it. In our two tests, that gap lay 0.3 and 0.4 eV above the measured edge of absorption.", "Coordinates of k are in the reciprocal axes of the conventional cell.", "The remaining notes are on the crystal's structure and ground state.", "In a crystal of molecules, the gap in r²SCAN+rVV10 was typically 35 to 45% narrower than by G₀W₀ in our tests."], "structure": {"cell": {"a": 8.655, "b": 5.939, "c": 12.66, "beta": 92.84}, "sites": [["N", "4e", 0.1024, 0.0231, 0.4206], ["H", "4e", 0.0611, 0.6979, 0.3586], ["H", "4e", 0.0935, 0.5936, 0.7624], ["H", "4e", 0.1576, 0.2065, 0.8201], ["H", "4e", 0.1714, 0.1441, 0.9571], ["H", "4e", 0.1537, 0.656, 0.5746], ["H", "4e", 0.2142, 0.0947, 0.6397], ["H", "4e", 0.3181, 0.6534, 0.2812], ["H", "4e", 0.338, 0.7093, 0.418], ["H", "4e", 0.3719, 0.0515, 0.2399], ["H", "4e", 0.4064, 0.1233, 0.4795], ["H", "4e", 0.4315, 0.1712, 0.8816], ["H", "4e", 0.4768, 0.0543, 0.6757], ["Al", "4e", 0.1182, 0.5803, 0.0668], ["C", "4e", 0.1319, 0.6551, 0.8414], ["C", "4e", 0.1954, 0.2274, 0.3983], ["C", "4e", 0.3022, 0.717, 0.841], ["C", "4e", 0.3677, 0.1755, 0.3993], ["C", "4e", 0.4004, -0.0102, 0.3202]], "relaxed_in": "r²SCAN+rVV10", "starting_structure": "a measured one from the Crystallography Open Database"}, "values": {"refractive_index_at_long_wavelengths": 1.61, "electronic_permittivity": 2.58, "refractive_index_at_589_nm": 1.62, "refractive_index_at_589_nm_by_polarisation": {"along a": 1.61, "along b": 1.63, "along c": 1.63}, "birefringence_at_long_wavelengths": 0.015, "birefringence_at_589_nm": 0.017, "abbe_number": 53, "onset_of_direct_absorption_at_1_per_μm_eV": 6.6, "onset_above_band_gap_eV": 0.28, "onset_of_direct_absorption_at_10_per_μm_eV": 7.14, "direct_absorption_at_589_nm_per_μm": 0, "efficiency_of_an_ideal_solar_cell_0.5_μm_thick_by_direct_absorption_percent": 0.0}, "ground_state": {"method": "r²SCAN+rVV10", "program": "dft", "energy_above_hull_meV_per_atom": 210, "magnetic_order": "none"}, "notes_on_the_results": {"notes": ["Every transition is moved up by 0.94 eV, which makes the least direct gap 6.42 eV, as in HSE06. The band gap in HSE06 is 6.32 eV, and without phonons nothing is absorbed between the two.", "The transition across r²SCAN+rVV10's least direct gap, at a point near k = (0.31, 0, 0.01), is weak: its Kane energy 2|p|²/m is 0.02 eV, as a mean over polarisations. The first transition at that point whose mean Kane energy is 1 eV or more lies 0.80 eV higher.", "Some polarisation reaches 1 per μm at 6.55 eV, and at 6.79 eV all of them do, a spread of 0.23 eV. The first polarisation lies at 33° from c and the last along b, 90° apart.", "Up to 13 eV, the mean ε₂, smoothed by 0.1 eV, has peaks of 2.5 at 9.7 eV and 2.6 at 10.7 eV.", "The remaining notes are on the crystal's structure and ground state.", "Its volume ends 6% smaller than in the measured structure from which it began. The calculation leaves out thermal and zero-point expansion."]}, "run_times": {"this_property": ["HSE06 single point with band energies (76 atoms, 12 k-points, bands at 7 k-points): 23 s on 32 vCPUs (AMD EPYC).", "r²SCAN+rVV10 single point with independent-particle optics (76 atoms, 32 k-points, 16-point k-mesh for the optics, 248 bands, k·p interpolation between the k-points): 51 s on 16 vCPUs (AMD EPYC).", "r²SCAN+rVV10 single point with independent-particle optics (76 atoms, 32 k-points, 1 k-point for the optics, 117 empty bands): 27 s on 16 vCPUs (AMD EPYC).", "Together these used 33 vCPU-minutes."]}}